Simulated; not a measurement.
{"step": "CH2C(C)CH* → CH2CC* + CH*", "face": "Ru(0001)", "about": "Part of a network of reactions for the thermal atomic layer deposition of Ru on itself. The slab was cut from the crystal at rev-vdW-DF2's lattice (a = 2.711, c = 4.276 Å), and is 6.4 Å thick, with its lowest 50% of atoms held. In rev-vdW-DF2's tests of this slab with Cl, CO and an adatom, a finer k-mesh than the energies' moved an energy of adsorption by up to 0.01 eV (0.5%), a wider cell (where the site was the same) by 0.01 eV (0.6%), and more held layers by 0.07 eV (3.3%), where the percentages are of those energies' mean size.", "method": "Plane-wave PAW DFT in our DFT code. rev-vdW-DF2 made the structures and vibrations, from starts that learned potentials proposed, and r²SCAN+rVV10, optB88-vdW and RPBE are single points on those structures. optB88-vdW is close kin to rev-vdW-DF2, so their agreement shows little, and RPBE has no dispersion, so it binds large fragments too weakly. A star marks what is adsorbed. Each fragment is alone in its cell on a clean face, where a film that grows is crowded and rough. Energies are electronic, with no zero-point energy unless they say so. The slab is Ru64, with its lowest 32 atoms held, in a cell of 1.02 nm² by 22.5 Å, with a dipole correction. Its k-mesh is 2×2 shifted for structures and 3×3 shifted for energies, which are extrapolated from a Gaussian smearing of 0.2 eV. Each energy had a search for lower electronic states. rev-vdW-DF2's also tested for a magnet, and the other methods have spin only where it found one. Wavenumbers are with the slab held still, so by the reduced mass the stretch of a bond to one of its atoms is too low, by up to about half where that atom is much the lighter. Reactants and products are each at their lowest found, and apart, from runs that aren't among those timed here. Atoms count as bonded within 1.22 times the sum of their covalent radii plus 0.1 Å, and hollows of different stacking aren't told apart.", "search": "The learned potential PET-MAD began 18 scans and 40 guesses with the bonds half made, and refined the lowest, which it also tried at 24 other places. DFT tried 2 of the lowest paths, and a lower one may exist. Moves between sites and conformers are taken to be faster than the step. One calculator jumped between all these structures, which is the likely cause of any warning on its trajectory's energy.", "known_errors": ["Against 15 barriers of small molecules on Ru, Rh, Ir and NiAl, derived from measurements (three are those of functionals that match molecular beams, one of them RPBE), the mean absolute error was 0.41 eV (46% of the mean size) in rev-vdW-DF2, 0.50 (55%) in r²SCAN+rVV10, 0.35 (39%) in optB88-vdW and 0.16 (18%) in RPBE. On average rev-vdW-DF2 put the 7 from the gas 0.56 eV (77%) too low, the 5 splittings on the surface 0.29 eV (31%) too low and the 3 recombinations 0.28 eV (22%) too high. In rev-vdW-DF2, 29 differences between them of over 0.2 eV (0.87 on average) were 58% off, and 86% had the right sign. So rev-vdW-DF2 missed our pass mark (0.2 eV and 25%, with differences under 50% off and 85% right in sign). RPBE met it. Trends between faces are barely tested. No measured case had a halogen, a precursor or a large ligand, or was on Mo or a silicide.", "A random 162 steps were searched again on PET-MAD alone, about three times as hard and from another seed. In rev-vdW-DF2 its top was over 0.1 eV lower (about 14% of a typical barrier) in 24, and that much higher in 11. Only 10 of the lower ones were converged saddles that lead to the products, and those were at most 0.5 eV lower.", "As a test of the program alone, VASP made r²SCAN+rVV10 single points on the same structures for 1099 steps of smaller fragments without spin. Its barriers differed from our DFT code's by a mean 0.004 eV (0.6% of their mean size), and by at most 0.03."], "outcome": "The top is a saddle that was converged on DFT's forces, with a negative curvature along its mode. DFT relaxations from its two sides gave the structures before and after it. Those could stop at 0.05 eV/Å, so either may be a shelf and no true minimum.", "top_above_the_reactants_eV": {"rev-vdW-DF2": 0.8, "r²SCAN+rVV10": 0.85, "optB88-vdW": 0.77, "RPBE": 0.66, "range": "0.19 eV, 25% of their mean size (0.08 eV without RPBE)"}, "reaction_energy_eV": {"rev-vdW-DF2": -0.5, "r²SCAN+rVV10": -0.6, "optB88-vdW": -0.48, "RPBE": -0.49, "range": "0.12 eV, 23% of their mean size (0.12 eV without RPBE)", "signs": "agree"}, "rates": {"about": "By transition-state theory, at kT/h over the highest in free energy of the top and the two sides, with no tunnelling, diffusion or count of equivalent paths. Where two fragments meet, a constant is per site, and is to be multiplied by both coverages. The adsorbate's atoms vibrate harmonically on a rigid slab, with imaginary modes and those under 50 cm⁻¹ raised to that, which understates the entropy of what is loosely bound.", "°C": [200, 300, 400], "forward": {"rev-vdW-DF2_zero_point_change_to_the_top_eV": -0.08, "rev-vdW-DF2_prefactor_over_the_top_at_300_°C_per_s": "2.1e+13", "log10_rate_constant_per_s": {"rev-vdW-DF2": [5.6, 7.0, 8.0], "r²SCAN+rVV10": [5.0, 6.5, 7.6], "optB88-vdW": [5.9, 7.2, 8.2], "RPBE": [7.0, 8.2, 9.0], "range": [2.0, 1.7, 1.4], "range_without_RPBE": [0.9, 0.7, 0.6]}}, "backward": {"rev-vdW-DF2_zero_point_change_to_the_top_eV": 0.02, "rev-vdW-DF2_prefactor_over_the_top_at_300_°C_per_s": "6.2e+12", "log10_rate_constant_per_s": {"rev-vdW-DF2": [-1.2, 1.3, 3.0], "r²SCAN+rVV10": [-2.9, -0.2, 1.8], "optB88-vdW": [-0.7, 1.6, 3.3], "RPBE": [0.3, 2.5, 4.0], "range": [3.2, 2.7, 2.2], "range_without_RPBE": [2.2, 1.8, 1.5]}}}, "in_rev-vdW-DF2": {"apart": {"CH2C(C)CH*": "C to 3 Ru; C to 1 Ru (×2); C to 2 Ru", "CH*": "C to 3 Ru", "CH2CC*": "C to 3 Ru (×2); C to 1 Ru"}, "along_the_path": {"before": {"eV_against_the_top_on_the_structures_mesh": -0.36, "parting_C2–C3_Å": 1.5, "bonded": "C to 3 Ru (×2); C to 1 Ru"}, "top": {"eV_against_the_top_on_the_structures_mesh": 0.0, "parting_C2–C3_Å": 1.87, "bonded": "C to 3 Ru (×2); C to 1 Ru"}, "after": {"eV_against_the_top_on_the_structures_mesh": -0.73, "parting_C2–C3_Å": 2.75, "bonded": "C to 3 Ru (×2); C to 1 Ru"}}, "at_the_top": {"bonds_to_the_slab_Å": {"C1–Ru(s)": [1.99, 2.0, 2.09], "C2–Ru(s)": [2.18], "C3–Ru(s)": [2.02, 2.09, 2.14]}, "own_bonds_Å": {"C1–C2": 1.42, "C2–C3": 1.87, "C3–H4": 1.1, "C2–C5": 1.35, "C5–H6": 1.09, "C5–H7": 1.09}, "bader_charge_e": -0.93, "bader_charges_e": {"C1": -0.49, "C2": -0.14, "C3": -0.51, "H4": 0.09, "C5": 0.01, "H6": 0.06, "H7": 0.04}, "work_function_eV": {"clean": 5.3, "with_it": 4.8}, "d_band_centre_of_the_bonded_atoms_when_clean_eV": -1.46, "largest_move_of_a_slab_atom_Å": 0.13, "wavenumbers_cm-1": "438i 93 185 337 340 386 401 491 535 553 575 619 827 908 991 1058 1387 1565 2957 3050 3138", "structure_Å": "C1 0.00 0.00 1.25; C2 0.22 1.10 2.12; C3 1.39 2.36 1.39; H4 1.59 2.92 2.32; C5 -0.05 1.34 3.42; H6 -0.42 0.52 4.05; H7 0.12 2.31 3.88; Ru(s) -1.46 -0.73 0.09; Ru(s) 1.40 -0.78 0.06; Ru(s) -0.07 1.71 0.05; Ru(s) 1.30 4.05 0.07; Ru(s) 2.75 1.62 0.09"}}, "run_times": ["a search for a fragment's poses with the learned potential PET-MAD (71 atoms): 126 s on 16 vCPUs (AMD EPYC).", "a search for a step's saddles with the learned potential PET-MAD (71 atoms): 512 s on 16 vCPUs (AMD EPYC).", "rev-vdW-DF2 search for a saddle and its ends in our DFT code, with the learned potential PET-MAD choosing the steps (71 atoms): 345 s on 16 vCPUs (AMD EPYC).", "rev-vdW-DF2 relaxation of a slab in our DFT code (64 atoms): 29 s on 16 vCPUs (AMD EPYC).", "rev-vdW-DF2 single point on a slab in our DFT code, with a search for lower electronic states, 3 runs (64 to 71 atoms): 16 to 310 s each on 16 vCPUs (AMD EPYC).", "r²SCAN+rVV10 single point on a slab in our DFT code, with a search for lower electronic states, 2 runs (64 to 71 atoms): 108 to 130 s each on 16 vCPUs (AMD EPYC).", "optB88-vdW single point on a slab in our DFT code, with a search for lower electronic states, 2 runs (64 to 71 atoms): 32 to 37 s each on 16 vCPUs (AMD EPYC).", "RPBE single point on a slab in our DFT code, with a search for lower electronic states, 2 runs (64 to 71 atoms): 24 to 32 s each on 16 vCPUs (AMD EPYC).", "rev-vdW-DF2 force constants of an adsorbate by finite differences in our DFT code, 2 runs (71 atoms): 199 to 342 s each on 16 vCPUs (AMD EPYC)."]}